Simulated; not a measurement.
{"formula": "Ce3Ag4Ge4", "space_group": "Immm", "property": "orbital make-up of the electronic states", "method": {"name": "r²SCAN, with Löwdin's projections of the states", "program": "our DFT code", "known_error": "In our tests on 61 crystals, our DFT code and VASP agreed within 0.05 eV on a centre and 1 point on a share nine times in ten, but another choice of orbitals often changes a share by 10 to 60% of itself, and typically moves a centre by 0.1 eV, or by 0.3 for an early metal's d and 0.7 for a metal's p."}, "notes": ["Our DFT code projects the states on free atoms' orbitals, made orthogonal by Löwdin's method, and our own script averages over energy, so counts and shares are approximate.", "A shell's centre is the mean energy of the middle 80% of its filled states, over all its element's atoms, and its marks are the means around their 10% and 90% points. Its count includes its share of the bonds, so a formally empty shell has one too.", "Energies are from the Fermi level, and states are counted down to −12 eV, or −17 for Ce 5d, Ge 4s and Ge 4p. A shell may have gaps between its marks, so its centre is a mean and needn't be a level. Weight in a distant band can pull a mark far out, and the centre too.", "Densities of states are of both spins, and are converged to about 5%, except beside narrow peaks and in dips. Those at the Fermi level are averaged over about 0.1 eV, so beside a steep edge they take in its tail.", "The rest of the states lies in shells that aren't named, such as most elements' outer s, or in no orbital, as between the atoms. Most metals' empty p shells aren't projected on, so their neighbours' counts and shares take in part of that weight.", "The d shell of Ce is wide enough to take in part of the neighbours' states, so its weight in the filled states and at the Fermi level can be too high.", "These states are calculated without spin–orbit coupling, which would split Ce 4f.", "The remaining notes are on the crystal's structure and ground state.", "r²SCAN leaves the 4f electron of trivalent Ce at the Fermi level, which can make an insulator a metal. A partly filled 4f shell has several states in r²SCAN, and a calculation can end in one that is up to 0.1 eV per atom above the lowest.", "r²SCAN can give a metal moments that are too large, or that the real one lacks, and can choose the wrong order."], "caution": "The crystal's structure or ground state is in some doubt; see the notes after the results.", "structure": {"cell": {"a": 4.482, "b": 7.152, "c": 14.836}, "sites": [["Ce", "2a", 0, 0, 0], ["Ce", "4j", 0.5, 0, 0.3698], ["Ag", "8l", 0, 0.3065, 0.3332], ["Ge", "4h", 0, 0.1785, 0.5], ["Ge", "4i", 0, 0, 0.2166]], "relaxed_in": "r²SCAN", "starting_structure": "a calculated one from the Materials Project"}, "values": {"filled_shells": {"Ce 5d": {"electrons_per_atom": 2.2, "centre_eV": -2.4, "lower_mark_eV": -7.4, "upper_mark_eV": -0.4}, "Ce 4f": {"electrons_per_atom": 1.2, "centre_eV": -0.31, "lower_mark_eV": -1.4, "upper_mark_eV": -0.1}, "Ag 4d": {"electrons_per_atom": 9.7, "centre_eV": -5.15, "lower_mark_eV": -5.9, "upper_mark_eV": -4.0}, "Ge 4s": {"electrons_per_atom": 1.4, "centre_eV": -8.49, "lower_mark_eV": -9.8, "upper_mark_eV": -3.7}, "Ge 4p": {"electrons_per_atom": 3.1, "centre_eV": -2.36, "lower_mark_eV": -5.6, "upper_mark_eV": -0.7}}, "states_at_the_fermi_level_per_eV_per_atom": 0.44, "mean_states_per_eV_per_atom_in_ranges_from_the_fermi_level": {"−1.5 to 0 eV": 0.76, "−0.3 to 0 eV": 1.01, "0 to 0.3 eV": 0.27, "0 to 1.5 eV": 1.22}, "shares_at_the_fermi_level_percent": {"Ce 4f": 43, "Ce 5d": 27, "Ge 4p": 21, "Ag 4d": 5, "Ge 4s": 1, "the rest": 3}, "states_at_the_fermi_level_per_eV_per_atom_of_its_element": {"Ce 5d": 0.43, "Ce 4f": 0.68, "Ag 4d": 0.061, "Ge 4s": 0.014, "Ge 4p": 0.25}}, "ground_state": {"method": "r²SCAN", "program": "our DFT code", "energy_above_hull_meV_per_atom": 0, "magnetic_order": "antiferromagnetic", "kind_of_order_is_decided_in_this_method": false}, "notes_on_the_results": {"notes": ["Within 1.5 eV of the Fermi level the density of states, per eV and atom and averaged over about 0.1 eV, is highest (4.20) at the upper end of that range. Within 1.5 eV of the Fermi level it is lowest (0.24) at +0.20 eV.", "The remaining notes are on the crystal's structure and ground state.", "One compound that might be among its lowest competing phases, Ce₁₁Ag₁₂Ge₁₆ (structure by analogy, space group Immm, with 39 atoms in its primitive cell), went uncalculated, so the energy above the hull may be too low.", "The magnetic order is undecided, since the lowest states are too close to rank with confidence."]}, "run_times": {"this_property": ["Our DFT code, r²SCAN single point with density of states, with its SCF unconverged (22 atoms, 180 k-points, 900-point k-mesh for the density of states, spin-polarised): 9.5 min on 16 vCPUs (AMD EPYC).", "Our DFT code, r²SCAN single point with density of states (22 atoms, 180 k-points, 900-point k-mesh for the density of states, spin-polarised): 66 min on 32 vCPUs (AMD EPYC).", "Together these used 38 vCPU-hours."]}}